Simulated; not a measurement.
{"material": "amorphous Ti₀.₉Zn₀.₁O₁.₃₈N₀.₃₅ on GaN", "family": "amorphous insulators on GaN and silicon carbide", "design": {"channel": "GaN", "host": "Ti", "guest": "Zn", "share": 0.1, "nitrogen": 0.2}, "what": "one cell of amorphous Ti₀.₉Zn₀.₁O₁.₃₈N₀.₃₅", "formula": "Ti36Zn4N14O55", "method": "Quenched from the melt with the learned potential PET-MAD, which also gave the vibrations, and relaxed with its cell in r²SCAN (our DFT code). The gap with vibrations is from one snapshot, so its difference from the gap at rest is noisy. A gap is at Γ. It passes over one filled level for every 20 anions, and up to as many empty ones that are spread over fewer than ten atoms. The optical permittivity is from r²SCAN in VASP.", "check_against_measurements": {"summary": "Barriers for holes were compared with 18 photoemission values from three groups, mostly of simple oxides on GaN. A change of insulator within one group's values was 0.63 eV off, against 1.03 eV for predicting no change, but among the metal oxides alone it was hardly better than predicting no change. Barriers for electrons failed the same check (1.6 eV off, no better than no change), and oxynitrides, the interface's own dipole and the other properties are unchecked.", "properties": {"barrier for holes": {"bar": "missed, with an error in a change of 0.63 eV, where 0.5 was allowed and predicting no change gives 1.03", "least_change_taken_as_resolved": "0.65 eV"}}, "failed": {"barrier for electrons": "an error in a change of 1.63 eV, against a bar of 0.50 and 1.60 for predicting no change"}}, "known_limit": "Against 12 measured cases on GaN and SiC, ten of this method's conduction edges were within about 0.8 eV, as often high as low. MgO's was about 3 eV too low, and that of an oxide of Al and Ti 1.5 eV too high. So a change in the barrier for electrons between insulators was no better than predicting none.", "caveats": ["By our own rule, a cell is partly crystallised if its cations' strongest Bragg peak is over half a perfect crystal's. Glassy ones have 0.15 to 0.4 of it, and some lie between.", "The hybrid's gaps of these glasses can miss those of real films by about 2 eV either way. Silica's is 9.9 eV against a measured 8.9 (Afanas'ev and Stesmans, 2000), and MgO's barriers on GaN are 2.3 eV for holes and 0.1 for electrons, against a measured 1.2 and 2.8 (Supardan and colleagues, 2019)."], "quench_ps": 14.7, "partly_crystallised": false, "gap_ev": {"r2scan": 2.655, "hse06": 3.641, "dielectric_dependent_pbe0": 3.783, "dielectric_dependent_pbe0_with_vibrations": 3.343}, "cations": {"Ti": {"anions_around": 5.25, "median_bond_angstrom": 1.943}, "Zn": {"anions_around": 4.5, "median_bond_angstrom": 2.012}}, "largest_force_left_ev_angstrom": 0.043, "structure_from_learned_potential": {"lattice_angstrom": [[11.027, 0.0, 0.0], [0.0, 11.027, 0.0], [0.0, 0.0, 11.027]], "sites_fractional": [["Ti", 0.1452, 0.3732, 0.2259], ["O", 0.2919, 0.8217, 0.4625], ["N", 0.5309, 0.7987, 0.7125], ["Ti", 0.1739, 0.0959, 0.1502], ["Ti", 0.4204, 0.373, 0.708], ["Ti", 0.7094, 0.3069, 0.3504], ["O", 0.0982, 0.2961, 0.523], ["Ti", 0.1503, 0.805, 0.563], ["Ti", 0.1646, 0.6116, 0.0406], ["O", 0.4904, 0.8963, 0.4229], ["Ti", 0.863, 0.4479, 0.7803], ["N", 0.2324, 0.4602, 0.6492], ["O", 0.7283, 0.0276, 0.6262], ["Ti", 0.8834, 0.7055, 0.914], ["Ti", 0.2734, 0.0779, 0.664], ["Ti", 0.0079, 0.0138, 0.6816], ["Ti", 0.9285, 0.007, 0.9672], ["O", 0.9695, 0.014, 0.3782], ["Ti", 0.5447, 0.6949, 0.1281], ["O", 0.5034, 0.5876, 0.246], ["O", 0.7101, 0.1877, 0.9103], ["O", 0.4485, 0.8221, 0.1531], ["O", 0.3268, 0.2314, 0.6023], ["Ti", 0.3278, 0.9802, 0.3994], ["O", 0.2935, 0.0369, 0.0367], ["O", 0.4694, 0.5203, 0.7827], ["Ti", 0.3286, 0.1935, 0.9533], ["O", 0.802, 0.9978, 0.0642], ["O", 0.5324, 0.6413, 0.4984], ["N", 0.1942, 0.2461, 0.0561], ["N", 0.2895, 0.357, 0.3618], ["O", 0.8798, 0.3925, 0.9347], ["O", 0.55, 0.261, 0.7252], ["O", 0.6059, 0.4054, 0.9809], ["Ti", 0.0441, 0.3055, 0.9772], ["O", 0.7073, 0.2723, 0.1841], ["O", 0.5437, 0.3714, 0.356], ["N", 0.7884, 0.4378, 0.4768], ["O", 0.7113, 0.5122, 0.7457], ["Ti", 0.6301, 0.2511, 0.0394], ["O", 0.0974, 0.3976, 0.8412], ["O", 0.983, 0.4213, 0.6562], ["N", 0.2267, 0.6224, 0.8757], ["Zn", 0.0409, 0.8154, 0.1193], ["Ti", 0.9283, 0.8412, 0.389], ["O", 0.9973, 0.3734, 0.1281], ["N", 0.3705, 0.8358, 0.904], ["Zn", 0.9125, 0.7017, 0.6305], ["O", 0.898, 0.0038, 0.7988], ["Ti", 0.7478, 0.9117, 0.1968], ["O", 0.5148, 0.6487, 0.9666], ["O", 0.6065, 0.0102, 0.2038], ["Ti", 0.8772, 0.5002, 0.0785], ["O", 0.0522, 0.0056, 0.0992], ["O", 0.2604, 0.9778, 0.254], ["Ti", 0.8961, 0.5271, 0.3737], ["N", 0.2065, 0.7533, 0.1309], ["O", 0.9067, 0.8282, 0.2266], ["O", 0.4699, 0.2096, 0.0322], ["O", 0.3142, 0.3082, 0.826], ["N", 0.6647, 0.1667, 0.4301], ["O", 0.9801, 0.8417, 0.9515], ["Ti", 0.8079, 0.0744, 0.4724], ["O", 0.601, 0.0071, 0.8095], ["O", 0.6875, 0.7655, 0.1523], ["O", 0.1997, 0.0582, 0.4858], ["O", 0.3209, 0.7204, 0.6602], ["O", 0.3956, 0.9669, 0.623], ["Ti", 0.1257, 0.559, 0.754], ["Ti", 0.4535, 0.9412, 0.7897], ["Ti", 0.901, 0.3085, 0.5582], ["Ti", 0.3812, 0.6845, 0.8167], ["N", 0.0667, 0.4724, 0.3525], ["O", 0.8015, 0.2852, 0.6966], ["Ti", 0.6794, 0.164, 0.7501], ["Ti", 0.4584, 0.53, 0.394], ["O", 0.0883, 0.7924, 0.3938], ["Ti", 0.4137, 0.2805, 0.4401], ["O", 0.1656, 0.9264, 0.6818], ["Ti", 0.0588, 0.1421, 0.4289], ["O", 0.3493, 0.0803, 0.8158], ["O", 0.4286, 0.1185, 0.3818], ["O", 0.8829, 0.6775, 0.4379], ["Ti", 0.6961, 0.8658, 0.7144], ["Zn", 0.2265, 0.7188, 0.3051], ["O", 0.9769, 0.1676, 0.9455], ["Ti", 0.1954, 0.4573, 0.466], ["O", 0.0971, 0.6566, 0.6073], ["N", 0.7499, 0.9379, 0.3767], ["O", 0.761, 0.8, 0.8495], ["O", 0.4509, 0.4177, 0.5467], ["O", 0.8139, 0.5125, 0.2329], ["O", 0.7424, 0.745, 0.6129], ["O", 0.7614, 0.5909, 0.9783], ["Ti", 0.1547, 0.3172, 0.6915], ["O", 0.1184, 0.2015, 0.2787], ["O", 0.1288, 0.1439, 0.7307], ["O", 0.2225, 0.488, 0.1312], ["Ti", 0.5884, 0.0219, 0.3623], ["Ti", 0.4482, 0.7848, 0.5622], ["Ti", 0.3218, 0.8718, 0.0634], ["N", 0.9473, 0.1313, 0.576], ["N", 0.9905, 0.618, 0.0483], ["O", 0.974, 0.8713, 0.5783], ["Zn", 0.6911, 0.5734, 0.5672], ["O", 0.3001, 0.5899, 0.405], ["N", 0.944, 0.6115, 0.7856], ["O", 0.8823, 0.2396, 0.3937], ["Ti", 0.6142, 0.5343, 0.8894]]}, "structure_after_r2scan": {"lattice_angstrom": [[11.241, 0.517, -0.009], [0.517, 11.212, -0.014], [-0.009, -0.014, 10.919]], "sites_fractional": [["Ti", 0.1622, 0.3682, 0.2302], ["O", 0.2983, 0.8241, 0.4617], ["N", 0.5304, 0.7961, 0.7077], ["Ti", 0.1767, 0.094, 0.159], ["Ti", 0.3843, 0.351, 0.7118], ["Ti", 0.7171, 0.2986, 0.3343], ["O", 0.0549, 0.2889, 0.5238], ["Ti", 0.1583, 0.8044, 0.5741], ["Ti", 0.1789, 0.6111, 0.0475], ["O", 0.4979, 0.8908, 0.4381], ["Ti", 0.8598, 0.4873, 0.8111], ["N", 0.208, 0.4495, 0.6425], ["O", 0.7167, 0.0164, 0.6165], ["Ti", 0.8891, 0.7215, 0.9163], ["Ti", 0.2439, 0.0781, 0.6895], ["Ti", 0.9906, 0.0128, 0.6883], ["Ti", 0.9327, 0.0203, 0.9828], ["O", 0.9658, 0.0102, 0.3788], ["Ti", 0.5712, 0.7023, 0.1003], ["O", 0.5338, 0.6075, 0.2293], ["O", 0.697, 0.1867, 0.8913], ["O", 0.4623, 0.8211, 0.1292], ["O", 0.2775, 0.2316, 0.6446], ["Ti", 0.3265, 0.9893, 0.4246], ["O", 0.3132, 0.0345, 0.0582], ["O", 0.4531, 0.5078, 0.7642], ["Ti", 0.3431, 0.1888, 0.9745], ["O", 0.8083, 0.0179, 0.0859], ["O", 0.5385, 0.6326, 0.4949], ["N", 0.2027, 0.2414, 0.0646], ["N", 0.3012, 0.3356, 0.3403], ["O", 0.8893, 0.3952, 0.9468], ["O", 0.5162, 0.2389, 0.7041], ["O", 0.6026, 0.4086, 0.9707], ["Ti", 0.0519, 0.3062, 0.9806], ["O", 0.7174, 0.2764, 0.1699], ["O", 0.5553, 0.3907, 0.3451], ["N", 0.7997, 0.4427, 0.4661], ["O", 0.7089, 0.5138, 0.74], ["Ti", 0.6323, 0.2558, 0.0279], ["O", 0.1023, 0.3995, 0.8437], ["O", 0.9388, 0.3874, 0.6928], ["N", 0.2349, 0.6165, 0.8773], ["Zn", 0.0498, 0.816, 0.1238], ["Ti", 0.9341, 0.8418, 0.3939], ["O", 0.0132, 0.3837, 0.1291], ["N", 0.3573, 0.8373, 0.8951], ["Zn", 0.9185, 0.7073, 0.6265], ["O", 0.8933, 0.0241, 0.817], ["Ti", 0.7533, 0.9121, 0.1941], ["O", 0.5235, 0.6521, 0.9403], ["O", 0.5981, 0.9916, 0.2098], ["Ti", 0.899, 0.5158, 0.0805], ["O", 0.0735, 0.9955, 0.1], ["O", 0.2633, 0.9879, 0.2756], ["Ti", 0.9176, 0.5251, 0.3777], ["N", 0.2191, 0.7527, 0.1334], ["O", 0.9134, 0.825, 0.2303], ["O", 0.4855, 0.2065, 0.0512], ["O", 0.3427, 0.3163, 0.8648], ["N", 0.6519, 0.1684, 0.4035], ["O", 0.9743, 0.8509, 0.9617], ["Ti", 0.8012, 0.0758, 0.4677], ["O", 0.5858, 0.0014, 0.8], ["O", 0.7046, 0.7757, 0.121], ["O", 0.1887, 0.0663, 0.4998], ["O", 0.3204, 0.725, 0.6572], ["O", 0.3742, 0.9688, 0.6286], ["Ti", 0.1298, 0.5548, 0.7642], ["Ti", 0.4461, 0.9377, 0.7836], ["Ti", 0.8703, 0.305, 0.5662], ["Ti", 0.3697, 0.6861, 0.8155], ["N", 0.0931, 0.4701, 0.3617], ["O", 0.7438, 0.2534, 0.644], ["Ti", 0.656, 0.1499, 0.7339], ["Ti", 0.4823, 0.5457, 0.368], ["O", 0.0969, 0.7941, 0.4069], ["Ti", 0.4449, 0.2819, 0.4118], ["O", 0.1519, 0.9299, 0.692], ["Ti", 0.0452, 0.1389, 0.428], ["O", 0.334, 0.0811, 0.8314], ["O", 0.4303, 0.1131, 0.4101], ["O", 0.9075, 0.6746, 0.4413], ["Ti", 0.6879, 0.8625, 0.7014], ["Zn", 0.2385, 0.7363, 0.3099], ["O", 0.9813, 0.1733, 0.9763], ["Ti", 0.2371, 0.4581, 0.4576], ["O", 0.1081, 0.6675, 0.6254], ["N", 0.7543, 0.9356, 0.3785], ["O", 0.7706, 0.8145, 0.8358], ["O", 0.4126, 0.3919, 0.5318], ["O", 0.8382, 0.5385, 0.2338], ["O", 0.7431, 0.7383, 0.6042], ["O", 0.7896, 0.5971, 0.9613], ["Ti", 0.1165, 0.3129, 0.6774], ["O", 0.1076, 0.2011, 0.2818], ["O", 0.0961, 0.1517, 0.7434], ["O", 0.2307, 0.4821, 0.1337], ["Ti", 0.587, 0.0115, 0.3681], ["Ti", 0.4515, 0.7801, 0.5584], ["Ti", 0.3211, 0.869, 0.0579], ["N", 0.9327, 0.1229, 0.5742], ["N", 0.0088, 0.6245, 0.046], ["O", 0.9652, 0.8724, 0.5868], ["Zn", 0.7063, 0.5757, 0.5565], ["O", 0.3191, 0.586, 0.3867], ["N", 0.9514, 0.6214, 0.7846], ["O", 0.8669, 0.2285, 0.3902], ["Ti", 0.5854, 0.5187, 0.8551]]}, "run_times": ["r²SCAN and HSE06 on the channel's crystal in our DFT code (4 atoms): 11 s on 16 vCPUs (Intel Xeon).", "melt, quench and vibrations of the glass with PET-MAD, 6 runs (109 atoms): 2,944 to 3,206 s each on 4 vCPUs (AMD EPYC).", "r²SCAN relaxation of the glass in our DFT code, 6 runs (109 atoms): 180 to 364 s each on 16 vCPUs (AMD EPYC).", "levels of the glass in our DFT code, once with HSE06 and twice with dielectric-dependent PBE0, 6 runs (109 atoms): 330 to 1,039 s each on 16 vCPUs (AMD EPYC, Intel Xeon).", "melt and quench of the insulator on the channel with PET-MAD, 10 runs (291 atoms): 1,472 to 1,752 s each on 16 vCPUs (AMD EPYC).", "r²SCAN relaxation of the stack in our DFT code, 10 runs (381 atoms): 394 to 645 s each on 16 vCPUs (AMD EPYC, Intel Xeon)."]}